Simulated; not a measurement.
{"formula": "Ag3Co(CN)6", "space_group": "P-31m", "property": "electric field gradients and quadrupole couplings", "method": {"name": "r²SCAN", "program": "dft", "known_error": "In our tests on 74 crystals, 83 quadrupole couplings of various elements lay typically 10% from the measured ones, and within 25% four times in five, though small ones can be far off."}, "notes": ["The gradients are for atoms at rest. Vzz is the tensor's principal value of largest size. A coupling is the size of eQVzz/h, for the isotope's tabulated quadrupole moment Q (Stone, IAEA, INDC(NDS)-0833, 2021).", "The remaining notes are on the crystal's structure and ground state.", "The gap in r²SCAN is typically 20 to 30% too narrow, by our tests."], "caution": "The crystal's structure or ground state is in some doubt; see the notes after the results.", "structure": {"cell": {"a": 6.658, "c": 7.411}, "sites": [["Ag", "3f", 0.5, 0, 0], ["Co", "1b", 0, 0, 0.5], ["C", "6k", 0.2218, 0, 0.3462], ["N", "6k", 0.3455, 0, 0.2366]], "relaxed_in": "r²SCAN", "starting_structure": "a calculated one from the Materials Project"}, "values": {"sites": {"Ag": {"Vzz_1e21_V_per_m2": -25.3, "asymmetry": 0.13}, "Co": {"Vzz_1e21_V_per_m2": -0.096, "asymmetry": 0.0, "Vzz_axis": "along c", "isotope": "59Co", "quadrupole_coupling_size_MHz": 0.977, "highest_NQR_line_MHz": 0.209}, "C": {"Vzz_1e21_V_per_m2": -5.37, "asymmetry": 0.02}, "N": {"Vzz_1e21_V_per_m2": -4.21, "asymmetry": 0.03, "isotope": "14N", "quadrupole_coupling_size_MHz": 2.08, "highest_NQR_line_MHz": 1.58}}}, "ground_state": {"method": "r²SCAN", "program": "dft", "energy_above_hull_meV_per_atom": 370, "magnetic_order": "none"}, "notes_on_the_results": {"notes": ["By Löwdin's projections, Co's d orbitals hold 7.60 electrons, and dxy + dx²−y² − (dxz + dyz)/2 − dz² is +0.03, with z along the axis of Vzz. These counts move charge from anions to cations, so they compare only between sites with like neighbours, and to about 0.03 electron. A positive imbalance makes Vzz more positive, but uneven p orbitals, which aren't counted, often outweigh it.", "The remaining notes are on the crystal's structure and ground state.", "The crystal's relaxation moved far from the starting structure."]}, "run_times": {"this_property": ["r²SCAN single point with electric field gradients (16 atoms, 150 k-points): 15 s on 4 vCPUs (AMD EPYC).", "r²SCAN single point (16 atoms, 150 k-points): 20 s on 4 vCPUs (AMD EPYC).", "Together these used 2.3 vCPU-minutes."]}}